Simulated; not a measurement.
{"formula": "Mg2Au4Sn", "space_group": "C2/m", "property": "optical response and colour of a metal", "method": {"name": "r²SCAN", "program": "dft", "known_error": "In our tests on 21 metals, its reflectance near 633 nm missed the measured one by 4 percentage points in the median, but by 19 to 28 in copper, TiN and AuAl₂, and in an earlier test by 38 in VN."}, "notes": ["The spectrum is that of independent particles, without local fields or spin–orbit coupling. The free electrons' damping isn't calculated, but taken as 0.1 eV. The transitions between bands are smeared by 0.1 eV, and their lifetimes, which would smooth peaks and dips, are left out.", "A reflectance is a flat surface's at normal incidence, and the colour is that of its mirror reflection in daylight. They and ε are means over polarisations. The film is free-standing and has that mean ε, and the sunlight is AM1.5G. The sphere is far smaller than the wavelength, and a value for a range is a mean over photon energy.", "r²SCAN puts the filled d bands of Au too high, so any transitions from them begin too low, in a true metal by some tenths of an eV.", "The lowest plasmon is taken as the first energy at which ε₁ rises through zero with an ε₂ under 2, or under 5 if that zero is sharp."], "values": {"unscreened_plasma_energy_of_free_electrons_eV": 5.91, "least_unscreened_plasma_energy_over_polarisations_eV": 5.4, "polarisation_of_plasmon_and_onset": "in the direction in which the crystal conducts best", "lowest_plasmon_eV": null, "interband_onset_eV": null, "reflectance_percent": {"450 nm": 77, "550 nm": 78, "633 nm": 78, "650 nm": 78}, "permittivity_at_633_nm": {"ε1": -24, "ε2": 22}, "interband_ε2": {"0.5 eV": 119, "0.75 eV": 95, "1 eV": 64, "1.25 eV": 42, "1.5 eV": 32, "2 eV": 21, "3 eV": 6.7, "5 eV": 3.7}, "plasmonic_quality_−ε1/ε2_at_633_nm": 1.1, "colour_CIELAB": {"L*": 91, "a*": -1, "b*": 1, "C*": 1}, "sunlight_absorbed_by_an_opaque_piece_percent": 21, "daylight_through_a_10_nm_film_percent": 19, "width_of_hyperbolic_range_eV": 0.0, "absorption_of_a_small_sphere_in_water_um2_per_um3": {"400 to 700 nm": 11, "700 to 1350 nm": 2.4}, "mean_interband_ε2_from_800_to_2500_nm": 68}, "structure": {"cell": {"a": 8.51, "b": 4.499, "c": 14.11, "beta": 106.7}, "sites": [["Mg", "4i", 0.2902, 0, 0.4261], ["Mg", "4i", 0.4356, 0, 0.13], ["Au", "2a", 0, 0, 0], ["Au", "2c", 0, 0, 0.5], ["Au", "4i", 0.1553, 0, 0.2102], ["Au", "4i", 0.2785, 0, 0.9277], ["Au", "4i", 0.4106, 0, 0.6309], ["Sn", "4i", 0.1281, 0, 0.7151]], "relaxed_in": "r²SCAN", "starting_structure": "a calculated one from the Alexandria database"}, "ground_state": {"method": "r²SCAN", "program": "dft", "energy_above_hull_meV_per_atom": 75, "magnetic_order": "none"}, "notes_on_the_results": {"notes": ["The free electrons' plasma energy is 5.91 eV (6.2 perpendicular to the bc plane, 6.2 along b and 5.4 along c). The plasmon is given for light polarised in the direction in which the crystal conducts best. That polarisation's ε₁ first rises through zero at 8.77 eV, but with an ε₂ of 2.4 that is too damped to count as a plasmon. With such a loss a zero counts only if its width is under a fifth of its energy, and this one's width is more than that energy. That polarisation has no plasmon up to 21 eV.", "For light polarised in the direction in which the crystal conducts best, the ε₂ of the transitions between bands is already over 1 at 0.3 eV, the lowest energy that is looked at, so no onset is given.", "At 633 nm, depending on the polarisation, the reflectance runs from 75 to 81%, a contrast of 6 points.", "The absorption of a small sphere of it in water has no strong, clear peak between 0.5 and 5 eV, but rises to 115 μm² per μm³ by 5 eV. The sphere's plasmon needs ε₁ near −3.5 and a small ε₂."]}, "run_times": {"this_property": ["r²SCAN single point with independent-particle optics (14 atoms, 240 k-points, 120-point k-mesh for the optics, 188 bands, k·p interpolation between the k-points): 95 s on 16 vCPUs (Intel Xeon)."]}}